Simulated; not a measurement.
{"material": "C2/c Cu₆Sn₅(110) on P6₃/mmc Cd(10-11)", "family": "joints between two conductors", "design": {"substrate": "Cd", "film": "Cu6Sn5", "fit": 1}, "method": "One abrupt interface between two stoichiometric slabs in vacuum, at 0 K, with the film strained to the substrate. Indices are on the axes of each space group's standard setting. Each crystal was relaxed beforehand in r²SCAN+rVV10 in VASP. The learned potential PET-MAD ranked its faces and endings, and with D3 chose the arrangement, and but for magnetic metals and some other magnets set the film's thinning and inner displacements and each slab's far face, which DFT holds as they are. r²SCAN+rVV10 in our DFT code (PAW, 480 eV, dipole correction) relaxed up to 6 Å on each side of the interface, and the same atoms of each slab alone, for up to three pairs of endings. The values are those of the pair with the highest work of separation less the cost of its two cuts, which is the potential's less what the bare slabs gain in DFT.", "check_against_measurements": {"summary": "The works were compared with published values for 30 pairs. The 6 pairs of solid elements, whose values rest on estimated surface energies, were 0.27 J/m² off (root mean square), but the 24 of a metal on a carbide, nitride or boride, mostly measured as liquid drops and then raised by 28% (the median by which the solid metals' calculated surface energies exceed their liquids' measured surface tensions), were 1.3 J/m² too high on average, and their differences hardly beat predicting none (1.15 against 1.26 J/m²). The work functions of 41 faces, nearly all of elements, were 0.31 eV off, and 0.11 eV too low on average. Works between other compounds, and the distance, are unchecked. About a fifth of the library was added after this comparison: most of its magnets, ordered alloys and semimetals, every crystal of over 24 atoms, and those with Pr, Nd or a noble gas.", "properties": {"work of separation": {"bar": "missed, with an error in a change of 1.18 J/m², against a bar of 0.45 and 1.44 for predicting no change", "least_change_taken_as_resolved": "1.45 J/m²"}, "contact potential": {"bar": "missed, with an error in a change of 0.41 eV, against a bar of 0.30 and 0.82 for predicting no change", "least_change_taken_as_resolved": "0.45 eV"}}}, "warnings": ["Nothing tests how far the two crystals would react in time, or whether this interface could be grown. Other faces, endings or oxygen contents can give very different values."], "caution": "Some of these results are doubtful; see the notes after them.", "substrate": {"formula": "Cd", "space_group": "P6_3/mmc", "lattice_lengths_A": [2.981, 2.981, 5.549], "face": "(10-11)", "cells_in_the_ending": 1, "outer_planes_before_relaxing": "Cd, Cd at 0.4 Å, Cd at 2.3 Å, Cd at 2.7 Å", "bare_work_function_eV": 4.13}, "film": {"formula": "Cu6Sn5", "space_group": "C2/c", "lattice_lengths_A": [10.944, 7.237, 9.824], "face": "(110)", "cells_in_the_ending": 1, "outer_planes_before_relaxing": "Cu₂, Sn at 0.3 Å, Cu₂Sn₂ at 1.3 Å, Cu at 1.6 Å", "on_the_relaxed_bare_face": "each element's outermost atom lies at a depth of 0.0 Å for Sn and 0.2 Å for Cu", "note": "The lattice lengths are the unstrained crystal's, and the bare levels the strained film's.", "bare_work_function_eV": 4.33}, "fit": "2 cells of Cu₆Sn₅(110) on 7 of Cd(10-11), with [1-10] along [2-1-1-3], in 127.7 Å² and 158 atoms; the film is strained by +4.8% and −4.7% in the plane and +0.3% along its normal", "values": {"work_of_separation_J_per_m2": 1.62, "shortest_distance_across_A": 2.59, "contact_potential_eV": 0.21}, "standard_errors": {"work_of_separation_J_per_m2": 0.03, "contact_potential_eV": 0.07, "shortest_distance_across_A": 0.01}, "definitions": {"work_of_separation_J_per_m2": "The energy to part the interface into two relaxed slabs, with the film still strained.", "shortest_distance_across_A": "The shortest distance between an atom of the substrate and one of the film.", "contact_potential_eV": "The film's work function less the substrate's, on the bare faces that join.", "standard_errors": "Rough allowances for tied endings, a field in a slab, charge in r²SCAN's bands or a semimetal's gap on the k-mesh. They aren't statistical, and leave out the method's own error."}, "search": ["the learned potential PET-MAD, with D3's dispersion, relaxed 96 placings of 6 pairs of endings, and has a work of separation of 1.84 J/m² for this one", "Cd ends, before relaxing and in one cell of its face, in Cd, Cd at 0.4 Å, Cd at 2.3 Å, Cd at 2.7 Å", "Cu₆Sn₅ ends, before relaxing and in one cell of its face, in Cu₂, Sn at 0.3 Å, Cu₂Sn₂ at 1.3 Å, Cu at 1.6 Å"], "other_endings": ["in the same DFT with Cd ending in Cd, Cd at 2.0 Å, Cd at 2.3 Å, which ranks 0.07 J/m² behind: contact potential +0.35 eV and work of separation 1.56 J/m², with a bare work function of 3.98 eV for Cd and Cu–Cd nearest across (its joined cell's furthest atom, of Cd, moved 2.44 Å; less sure, for a rearranged joined cell and a slab that may have changed form)", "in the same DFT with Cd ending in Cd, Cd at 2.0 Å, Cd at 2.3 Å and Cu₆Sn₅ ending in CuSn, Cu₂Sn₂ at 1.0 Å, Cu at 1.3 Å, Sn at 1.9 Å (the cut goes through a plane of Cu₂Sn, and leaves it partly filled, with CuSn), which ranks 0.15 J/m² behind: contact potential +0.46 eV and work of separation 1.48 J/m², with a bare work function of 3.98 eV for Cd, a bare work function of 4.45 eV for Cu₆Sn₅ and Cu–Cd nearest across (its joined cell's furthest atom, of Cd, moved 2.41 Å; less sure, for a rearranged joined cell)", "another pair of endings ties with the first, in this ranking or in the potential's alone, so its values could have come first"], "bonding": "shortest distance across 2.59 Å (Cu–Cd, the film's atom first); contacts within 1.17 times their covalent radii and 0.7 Å of both atoms' shortest: Cu–Cd 21.1 per nm² at 2.59–3.20 Å, Sn–Cd 9.4 per nm² at 2.89–3.19 Å", "structure": {"cell_A": [[1.49, 6.12, 0.0], [-19.376, 6.12, 0.0], [0.0, 0.0, 35.84]], "symbols": "Cd Cd Cd Cd Cd Cd Cd Cd Cd Cd Cd Cd Cd Cd Cd Cd Cd Cd Cd Cd Cd Cd Cd Cd Cd Cd Cd Cd Cd Cd Cd Cd Cd Cd Cd Cd Cd Cd Cd Cd Cd Cd Cd Cd Cd Cd Cd Cd Cd Cd Cd Cd Cd Cd Cd Cd Cd Cd Cd Cd Cd Cd Cd Cd Cd Cd Cd Cd Cd Cd Sn Sn Cu Cu Sn Sn Sn Cu Cu Cu Sn Cu Cu Sn Cu Cu Cu Sn Sn Sn Cu Cu Sn Sn Cu Cu Sn Sn Sn Cu Cu Cu Sn Cu Cu Sn Cu Cu Cu Sn Sn Sn Cu Cu Sn Sn Cu Cu Sn Sn Sn Cu Cu Cu Sn Cu Cu Sn Cu Cu Cu Sn Sn Sn Cu Cu Sn Sn Cu Cu Sn Sn Sn Cu Cu Cu Sn Cu Cu Sn Cu Cu Cu Sn Sn Sn Cu Cu", "substrate_atoms": 70, "positions_from_the_learned_potential_A": [[-16.38, 8.44, 6.5], [-17.86, 5.69, 6.88], [-14.91, 9.82, 8.88], [-16.38, 6.95, 9.36], [-16.39, 10.96, 11.3], [-14.8, 8.02, 11.87], [-16.49, 5.95, 13.62], [-16.38, 9.1, 14.01], [-15.25, 6.96, 16.16], [-14.21, 10.05, 15.62], [-13.4, 8.44, 6.5], [-14.88, 5.69, 6.88], [-11.93, 9.82, 8.88], [-13.4, 6.95, 9.36], [-14.9, 4.84, 11.3], [-11.97, 8.26, 11.8], [-13.61, 5.17, 13.87], [-12.69, 7.72, 14.79], [-12.77, 6.62, 17.63], [-11.5, 9.57, 16.95], [-10.42, 8.44, 6.5], [-11.9, 5.69, 6.88], [-10.44, 3.7, 8.88], [-10.42, 6.95, 9.36], [-11.92, 4.84, 11.3], [-8.9, 8.18, 11.68], [-10.47, 6.21, 13.43], [-10.21, 9.14, 14.23], [-8.79, 7.33, 16.25], [-10.77, 5.19, 16.02], [-7.44, 8.44, 6.5], [-8.92, 5.69, 6.88], [-7.46, 3.7, 8.88], [-7.44, 6.95, 9.36], [-8.94, 4.84, 11.3], [-5.88, 8.18, 11.69], [-7.46, 6.18, 13.66], [-8.89, 3.33, 13.95], [-5.77, 7.66, 15.64], [-7.72, 4.5, 16.33], [-5.95, 2.32, 6.5], [-5.93, 5.69, 6.88], [-4.48, 3.7, 8.88], [-4.46, 6.95, 9.36], [-5.96, 4.84, 11.3], [-4.43, 2.09, 11.81], [-4.42, 6.16, 13.55], [-5.81, 3.57, 14.18], [-2.99, 6.83, 16.08], [-3.7, 3.47, 17.27], [0.01, 2.32, 6.5], [0.03, 5.69, 6.88], [-17.89, 9.82, 8.88], [0.01, 0.83, 9.36], [0.0, 4.84, 11.3], [-17.89, 8.13, 11.69], [1.44, 6.0, 13.61], [-0.05, 3.31, 14.05], [-18.11, 7.22, 15.9], [-17.75, 10.29, 16.28], [-2.97, 2.32, 6.5], [-2.95, 5.69, 6.88], [-1.49, 3.7, 8.88], [-1.48, 6.95, 9.36], [-2.98, 4.84, 11.3], [-1.51, 2.05, 11.77], [-1.46, 6.14, 13.64], [-2.98, 3.54, 14.29], [-1.65, 1.6, 15.93], [-1.15, 4.82, 16.92], [-1.89, 4.76, 29.34], [-1.92, 1.51, 28.9], [-4.49, 4.92, 28.46], [0.18, 3.26, 28.34], [-17.11, 11.12, 28.47], [-7.08, 5.1, 27.73], [-4.64, 2.51, 27.62], [-5.2, 6.95, 27.28], [-0.26, 5.43, 27.27], [0.14, 1.1, 27.19], [-2.92, 5.48, 26.51], [-7.43, 2.89, 26.23], [-2.56, 1.33, 26.15], [-0.72, 3.25, 25.79], [-3.79, 7.67, 25.21], [-3.42, 3.34, 25.06], [-17.88, 7.92, 25.03], [1.06, 5.99, 25.0], [-6.34, 6.76, 24.82], [-5.97, 3.76, 23.99], [-3.94, 5.48, 23.94], [0.85, 3.78, 23.66], [-3.25, 1.11, 23.5], [-1.92, 4.07, 22.85], [-4.49, 7.52, 22.7], [0.22, 5.83, 22.41], [-18.61, 7.55, 22.39], [-16.74, 10.67, 21.64], [-4.62, 5.29, 21.35], [-6.65, 3.39, 21.41], [-1.86, 1.86, 21.3], [0.1, 3.65, 21.15], [-4.49, 1.81, 20.43], [-17.11, 8.43, 20.22], [-2.63, 3.86, 20.13], [-0.71, 5.84, 19.79], [-5.32, 3.99, 19.27], [-3.34, 5.78, 18.77], [-17.89, 10.42, 19.08], [-0.56, 2.47, 18.91], [-7.88, 3.08, 18.96], [-6.04, 6.16, 18.08], [-5.73, 1.91, 18.01], [-0.48, 0.17, 17.76], [-11.58, 7.82, 29.34], [-11.61, 4.57, 28.9], [-14.18, 7.98, 28.46], [-9.51, 6.32, 28.34], [-7.43, 8.06, 28.47], [-16.77, 8.16, 27.73], [-14.32, 5.57, 27.62], [-14.89, 10.01, 27.28], [-9.95, 8.49, 27.27], [-9.55, 4.16, 27.19], [-12.61, 8.54, 26.51], [-17.12, 5.95, 26.23], [-12.25, 4.39, 26.15], [-10.41, 6.31, 25.79], [-13.48, 10.73, 25.21], [-13.11, 6.4, 25.06], [-8.19, 4.86, 25.03], [-8.63, 9.05, 25.0], [-16.03, 9.82, 24.82], [-15.66, 6.82, 23.99], [-13.62, 8.54, 23.94], [-8.84, 6.84, 23.66], [-12.94, 4.17, 23.5], [-11.58, 7.15, 22.91], [-14.21, 10.59, 22.73], [-9.44, 8.9, 22.43], [-8.9, 4.49, 22.41], [-7.04, 7.59, 21.67], [-14.39, 8.36, 21.4], [-16.35, 6.44, 21.39], [-11.51, 4.91, 21.35], [-9.57, 6.73, 21.21], [-14.15, 4.98, 20.57], [-7.43, 5.38, 20.25], [-12.29, 6.95, 20.28], [-10.41, 8.89, 19.81], [-14.93, 7.12, 19.2], [-13.04, 8.94, 19.09], [-8.27, 7.37, 19.07], [-10.23, 5.57, 18.99], [-17.43, 6.21, 18.8], [-15.6, 9.38, 18.14], [-15.07, 4.98, 18.01], [-10.25, 3.29, 17.79]], "relaxed_positions_A": [[-16.38, 8.44, 6.5], [-17.86, 5.69, 6.88], [-14.91, 9.82, 8.88], [-16.38, 6.95, 9.36], [-16.39, 10.96, 11.3], [-14.82, 8.03, 11.87], [-16.49, 5.91, 13.65], [-16.35, 9.04, 14.14], [-15.24, 6.92, 16.19], [-14.15, 10.05, 15.67], [-13.4, 8.44, 6.5], [-14.88, 5.69, 6.88], [-11.93, 9.82, 8.88], [-13.4, 6.95, 9.36], [-14.9, 4.84, 11.3], [-11.96, 8.23, 11.84], [-13.6, 5.2, 13.85], [-12.65, 7.72, 14.84], [-12.77, 6.63, 17.65], [-11.48, 9.57, 17.0], [-10.42, 8.44, 6.5], [-11.9, 5.69, 6.88], [-10.44, 3.7, 8.88], [-10.42, 6.95, 9.36], [-11.92, 4.84, 11.3], [-8.92, 8.18, 11.69], [-10.44, 6.17, 13.46], [-10.22, 9.16, 14.26], [-8.78, 7.33, 16.29], [-10.74, 5.18, 16.07], [-7.44, 8.44, 6.5], [-8.92, 5.69, 6.88], [-7.46, 3.7, 8.88], [-7.44, 6.95, 9.36], [-8.94, 4.84, 11.3], [-5.89, 8.18, 11.71], [-7.46, 6.15, 13.65], [-8.9, 3.27, 13.97], [-5.79, 7.6, 15.67], [-7.75, 4.45, 16.35], [-5.95, 2.32, 6.5], [-5.93, 5.69, 6.88], [-4.48, 3.7, 8.88], [-4.46, 6.95, 9.36], [-5.96, 4.84, 11.3], [-4.44, 2.09, 11.83], [-4.43, 6.12, 13.57], [-5.82, 3.52, 14.18], [-3.0, 6.87, 16.09], [-3.76, 3.5, 17.23], [0.01, 2.32, 6.5], [0.03, 5.69, 6.88], [-17.89, 9.82, 8.88], [0.01, 0.83, 9.36], [0.0, 4.84, 11.3], [-17.88, 8.13, 11.74], [1.44, 5.97, 13.63], [-0.03, 3.24, 14.08], [-18.11, 7.15, 15.95], [-17.82, 10.25, 16.33], [-2.97, 2.32, 6.5], [-2.95, 5.69, 6.88], [-1.49, 3.7, 8.88], [-1.48, 6.95, 9.36], [-2.98, 4.84, 11.3], [-1.52, 2.06, 11.8], [-1.48, 6.11, 13.64], [-2.97, 3.5, 14.31], [-1.65, 1.53, 15.94], [-1.21, 4.84, 16.96], [-1.88, 4.75, 29.42], [-1.91, 1.49, 28.98], [-4.48, 4.91, 28.54], [0.19, 3.25, 28.43], [-17.1, 11.11, 28.55], [-7.07, 5.08, 27.81], [-4.62, 2.5, 27.7], [-5.19, 6.94, 27.37], [-0.25, 5.42, 27.35], [0.15, 1.08, 27.27], [-2.91, 5.47, 26.59], [-7.42, 2.88, 26.32], [-2.55, 1.32, 26.23], [-0.71, 3.23, 25.87], [-3.78, 7.65, 25.3], [-3.41, 3.32, 25.14], [-17.86, 7.91, 25.11], [1.07, 5.98, 25.09], [-6.33, 6.75, 24.9], [-5.96, 3.74, 24.07], [-3.92, 5.46, 24.02], [0.86, 3.76, 23.75], [-3.24, 1.1, 23.59], [-1.91, 4.05, 22.92], [-4.46, 7.51, 22.76], [0.22, 5.8, 22.47], [-18.62, 7.54, 22.46], [-16.73, 10.65, 21.71], [-4.63, 5.28, 21.42], [-6.63, 3.38, 21.5], [-1.87, 1.84, 21.38], [0.13, 3.62, 21.2], [-4.49, 1.77, 20.49], [-17.09, 8.42, 20.3], [-2.65, 3.85, 20.2], [-0.71, 5.81, 19.86], [-5.3, 3.97, 19.32], [-3.35, 5.74, 18.8], [-17.91, 10.37, 19.11], [-0.63, 2.47, 18.95], [-7.86, 3.07, 19.03], [-6.07, 6.12, 18.13], [-5.73, 1.87, 18.06], [-0.48, 0.15, 17.83], [-11.57, 7.81, 29.42], [-11.6, 4.55, 28.98], [-14.17, 7.97, 28.54], [-9.5, 6.31, 28.43], [-7.41, 8.05, 28.55], [-16.76, 8.14, 27.81], [-14.31, 5.56, 27.7], [-14.88, 10.0, 27.37], [-9.94, 8.48, 27.35], [-9.53, 4.14, 27.27], [-12.59, 8.53, 26.59], [-17.11, 5.94, 26.32], [-12.24, 4.38, 26.23], [-10.4, 6.29, 25.87], [-13.46, 10.71, 25.3], [-13.1, 6.38, 25.14], [-8.18, 4.85, 25.11], [-8.62, 9.04, 25.09], [-16.02, 9.81, 24.9], [-15.65, 6.8, 24.07], [-13.61, 8.52, 24.02], [-8.83, 6.82, 23.75], [-12.93, 4.16, 23.59], [-11.57, 7.12, 22.98], [-14.19, 10.58, 22.79], [-9.43, 8.89, 22.51], [-8.91, 4.48, 22.48], [-7.02, 7.58, 21.76], [-14.39, 8.35, 21.45], [-16.34, 6.45, 21.49], [-11.52, 4.91, 21.43], [-9.54, 6.72, 21.28], [-14.15, 4.99, 20.63], [-7.43, 5.38, 20.34], [-12.29, 6.95, 20.33], [-10.4, 8.88, 19.89], [-14.93, 7.13, 19.23], [-13.02, 8.94, 19.15], [-8.27, 7.34, 19.13], [-10.25, 5.57, 19.07], [-17.43, 6.2, 18.87], [-15.6, 9.38, 18.18], [-15.04, 4.97, 18.07], [-10.23, 3.29, 17.86]], "largest_force_eV_per_A": 0.025}, "notes_on_the_results": {"warnings": ["The joined cell has rearranged, moving an atom of Cd in Cd by 1.9 Å, and another search could end elsewhere."]}, "run_times": ["structure search with the learned potential PET-MAD and D3 (158 atoms): 525 s on 16 vCPUs (AMD EPYC).", "r²SCAN+rVV10 relaxation of a slab in our DFT code, 7 runs (70 to 158 atoms): 178 to 1,539 s each on 16 vCPUs (AMD EPYC, Intel Xeon).", "r²SCAN+rVV10 single point of a slab in our DFT code, 3 runs (158 atoms): 319 to 543 s each on 60 vCPUs (Intel Xeon).", "r²SCAN+rVV10 single point of a slab in our DFT code, 4 runs (70 to 88 atoms): 132 to 205 s each on 16 vCPUs (AMD EPYC)."]}